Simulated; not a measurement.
{"formula": "Li3Ga(BO3)2", "space_group": "P-1", "property": "relaxed structure and formation energy", "method": {"name": "r²SCAN", "program": "dft", "known_error": "On oxides and halides in our tests, it missed measured formation enthalpies by 0.07 eV per atom and volumes by 1% on average. Its competing phases and elements may have used any of our builds. Put on one zero, their energies agreed within 0.13 meV per atom in nine of ten, but about one magnetic run in fifty ended in another state."}, "notes": ["The hull is built from a list of measured and predicted phases of these elements, in the same method. Most of those were relaxed by a learned potential and then loosely by DFT, which in a few left the potential's cell as it was.", "A label such as Li1 counts that element's sites, in the structure's order.", "The formation energy is relative to bcc Li, α-Ga, α-rhombohedral B and O₂ molecules.", "Our list of phases has no other structure of this formula, so none was compared.", "The gap in r²SCAN is typically 20 to 30% too narrow, by our tests."], "caution": "Some of these results are doubtful; see the notes after them.", "structure": {"cell": {"a": 4.924, "b": 6.202, "c": 7.895, "alpha": 74.67, "beta": 90.84, "gamma": 90.46}, "sites": [["Li", "2i", 0.1761, 0.5335, 0.26], ["Li", "2i", 0.1659, 0.2425, 0.6085], ["Li", "2i", 0.3223, 0.4021, 0.9259], ["Ga", "2i", 0.3541, 0.0512, 0.2688], ["B", "2i", 0.1613, 0.8248, 0.9105], ["B", "2i", 0.3408, 0.6742, 0.5703], ["O", "2i", 0.1217, 0.1737, 0.0902], ["O", "2i", 0.2063, 0.5111, 0.6832], ["O", "2i", 0.2236, 0.7833, 0.4078], ["O", "2i", 0.2995, 0.6684, 0.0305], ["O", "2i", 0.2895, 0.9857, 0.778], ["O", "2i", 0.3894, 0.2661, 0.3985]], "relaxed_in": "r²SCAN", "before_relaxation": {"source": "a calculated one from the Materials Project", "space_group": "P-1", "cell": {"a": 4.975, "b": 6.528, "c": 8.09, "alpha": 72.9, "beta": 89.19, "gamma": 89.68}, "sites": [["Li", "2i", 0.1481, 0.4694, 0.2308], ["Li", "2i", 0.1592, 0.2521, 0.6136], ["Li", "2i", 0.3372, 0.3973, 0.9237], ["Ga", "2i", 0.3605, 0.0474, 0.2785], ["B", "2i", 0.1571, 0.8183, 0.9032], ["B", "2i", 0.3438, 0.678, 0.5725], ["O", "2i", 0.1248, 0.1918, 0.1091], ["O", "2i", 0.2165, 0.5107, 0.6842], ["O", "2i", 0.2202, 0.7934, 0.4185], ["O", "2i", 0.288, 0.6601, 0.02], ["O", "2i", 0.2891, 0.9913, 0.7854], ["O", "2i", 0.3923, 0.259, 0.3983]]}}, "values": {"formation_energy_eV_per_atom": -2.433, "energy_above_hull_meV_per_atom": 14, "cohesive_energy_eV_per_atom": 5.52, "band_gap_eV": 4.97, "gap_is_direct": false, "least_direct_gap_eV": 5.12, "density_g_per_cm3": 2.97, "volume_Å3_per_atom": 9.69, "magnetic_order": "none", "dimensions_of_bonding": 3, "is_polar": false, "nearest_neighbours_Å": {"B–O": 1.34, "Ga–O": 1.81, "Li–O": 1.89}, "neighbours": {"Li1": "4 O at 1.89 to 2.18 Å [LiO₄ tetrahedron, uneven bonds, angles 93 to 123°]", "Li2": "4 O at 1.89 to 1.98 Å [LiO₄ tetrahedron, angles 102 to 120°]", "Li3": "4 O at 1.92 to 2.04 Å [LiO₄ tetrahedron, angles 99 to 121°]", "Ga": "4 O at 1.81 to 1.89 Å [GaO₄ tetrahedron, angles 100 to 120°]", "B1 and B2": "3 O at 1.34 to 1.41 Å", "O1 and O5": "1 B at 1.39 Å, 1 Ga at 1.81 to 1.83 Å and 1 Li at 1.89 to 1.93 Å", "O2 and O4": "1 B at 1.34 Å and 3 Li at 1.89 to 2.04 Å", "O3": "1 B at 1.40 Å, 1 Ga at 1.85 Å and 2 Li at 1.93 and 2.18 Å", "O6": "1 B at 1.41 Å, 1 Ga at 1.89 Å and 2 Li at 1.98 and 2.02 Å"}, "shortest_distances_of_other_pairs_Å": {"Li–Li": 2.56, "Li–Ga": 2.99, "Ga–Ga": 3.8}, "lowest_mixture_of_other_formulas": [{"formula": "LiBO2", "space_group": "I-42d", "share_of_atoms": 0.667, "formation_energy_eV_per_atom": -2.562, "structure_is_from": "the Materials Project"}, {"formula": "LiGaO2", "space_group": "Pna2_1", "share_of_atoms": 0.333, "formation_energy_eV_per_atom": -2.217, "structure_is_from": "the Materials Project"}], "energy_above_that_mixture_meV_per_atom": 14}, "measured": ["Measured: volume 9.46 Å³/atom (diffraction)."], "notes_on_the_results": {"notes": ["DFT reaches this structure both by itself and after a learned potential has taken the relaxation's first steps. No distortion of lower symmetry was looked for, except any that an order of spins or orbitals brings, so the crystal may be unstable against one.", "The crystal's relaxation moved far from the starting structure.", "Through its 4 O, Li1 shares an edge with 1 Li, and corners with 4 Li (Li–O–Li 92 to 102°), 2 Ga and 4 B. Through its 4 O, Li2 shares an edge with 1 Li, and corners with 2 Li (Li–O–Li 92 to 103°), 3 Ga and 4 B. Through its 4 O, Li3 shares an edge with 1 Li, and corners with 4 Li (Li–O–Li 93 to 103°), 1 Ga and 4 B. Through its 4 O, Ga shares corners with 6 Li and 4 B. Through its 3 O, B1 shares corners with 5 Li and 2 Ga. Through its 3 O, B2 shares corners with 7 Li and 2 Ga.", "The relaxed crystal is itself among the listed phases, one from the Materials Project, and the Materials Project or the COD lists a sample in its space group.", "No moments survive from a start with parallel spins.", "The band gap is indirect, from the zone-boundary point k = (0.5, −0.5, 0) to Γ. The least direct gap lies at Γ. Here k is in the reciprocal axes of the conventional cell."]}, "run_times": {"relaxation_and_ground_state": ["The learned potential PET-MAD, first guess at the structure, which DFT may not use (24 atoms): 16 s on 4 vCPUs (AMD EPYC).", "r²SCAN single point, 2 runs (24 atoms, spin-polarised): 5 s (45 k-points) and 9 s (48 k-points) on 16 vCPUs.", "r²SCAN single point (24 atoms, 160 k-points): 27 s on 4 vCPUs (Intel Xeon 6975P-C).", "r²SCAN relaxation (24 atoms, 48 k-points, 5 steps): 7 s on 16 vCPUs (AMD EPYC).", "r²SCAN relaxation (24 atoms, 24 k-points, 8 steps): 13 s on 4 vCPUs (AMD EPYC 9R45).", "r²SCAN single point with band energies (24 atoms, 48 k-points, bands at 185 k-points): 3 s on one H100 GPU.", "r²SCAN single point with band energies (24 atoms, 48 k-points, bands at 29 k-points): 18 s on 4 vCPUs (Intel Xeon 6975P-C).", "Together these used 11 vCPU-minutes and 3 s of an H100."]}}